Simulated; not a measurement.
{"formula": "ScCu2In", "space_group": "Fm-3m", "property": "optical response and colour of a metal", "method": {"name": "r²SCAN", "program": "dft", "known_error": "In our tests on 21 metals, its reflectance near 633 nm missed the measured one by 4 percentage points in the median, but by 19 to 28 in copper, TiN and AuAl₂, and in an earlier test by 38 in VN."}, "notes": ["The spectrum is that of independent particles, without local fields or spin–orbit coupling. The free electrons' damping isn't calculated, but taken as 0.1 eV. The transitions between bands are smeared by 0.1 eV, and their lifetimes, which would smooth peaks and dips, are left out.", "A reflectance is a flat surface's at normal incidence, and the colour is that of its mirror reflection in daylight. They and ε are means over polarisations. The film is free-standing and has that mean ε, and the sunlight is AM1.5G. The sphere is far smaller than the wavelength, and a value for a range is a mean over photon energy. The dip is the lowest clear local minimum from 390 to 750 nm, and its place is only rough.", "r²SCAN puts the filled d bands of Cu too high, so any transitions from them begin too low, in a true metal by some tenths of an eV.", "The lowest plasmon is taken as the first energy at which ε₁ rises through zero with an ε₂ under 2, or under 5 if that zero is sharp. The strongest peak of energy loss can lie far higher. Over 8 eV ε₁ often grazes zero, so the plasmon can be many eV wide, and another zero could have counted. Its energy hasn't been tested against measurement."], "structure": {"cell": {"a": 6.362}, "sites": [["Sc", "4a", 0, 0, 0], ["Cu", "8c", 0.25, 0.25, 0.25], ["In", "4b", 0.5, 0.5, 0.5]], "relaxed_in": "r²SCAN", "starting_structure": "a measured one from the Crystallography Open Database"}, "values": {"unscreened_plasma_energy_of_free_electrons_eV": 4.95, "lowest_plasmon_eV": 13.25, "interband_onset_eV": null, "reflectance_percent": {"450 nm": 33, "550 nm": 42, "633 nm": 55, "650 nm": 56}, "permittivity_at_633_nm": {"ε1": -3.9, "ε2": 16}, "dip_in_reflectance": {"wavelength_nm": 440, "reflectance_percent": 32}, "interband_ε2": {"0.5 eV": 21, "0.75 eV": 13, "1 eV": 12, "1.25 eV": 25, "1.5 eV": 24, "2 eV": 15, "3 eV": 11, "5 eV": 10}, "plasmonic_quality_−ε1/ε2_at_633_nm": 0.24, "colour_CIELAB": {"L*": 73, "a*": 5, "b*": 13, "C*": 14}, "sunlight_absorbed_by_an_opaque_piece_percent": 47, "daylight_through_a_10_nm_film_percent": 37, "absorption_of_a_small_sphere_in_water_um2_per_um3": {"400 to 700 nm": 18, "700 to 1350 nm": 6.2}, "mean_interband_ε2_from_800_to_2500_nm": 18}, "ground_state": {"method": "r²SCAN", "program": "dft", "energy_above_hull_meV_per_atom": 9, "magnetic_order": "none"}, "notes_on_the_results": {"notes": ["The mean ε₁ first rises through zero at 1.01 eV, but with an ε₂ of 15 that is too damped to count as a plasmon. The lowest zero that is sharp, or has little loss, is the plasmon at 13.25 eV.", "Up to 8 eV, the mean ε₂ of the transitions between bands has local peaks of 26 at 1.4 eV and 18 at 3.8 eV. It is already over 1 at 0.3 eV, the lowest energy that is looked at, so no onset is given. A clear window, in which it stays under 1 just above the plasmon, is looked for only where the plasmon lies under 5 eV.", "Between 0.5 and 5 eV, a small sphere of it in water absorbs with its most prominent peak at 2.60 eV, where its cross-section for each volume is 23 μm² per μm³ and ε is 1.8 + 9.1i. By 5 eV that cross-section has risen further, to 53. The sphere's plasmon needs ε₁ near −3.5 and a small ε₂."]}, "run_times": {"this_property": ["r²SCAN single point with independent-particle optics (4 atoms, 1,024 k-points, 26 empty bands): 79 s on 4 vCPUs (AMD EPYC)."]}}